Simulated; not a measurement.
{"what": "The least recoil energy that knocks InCl off a surface, as in sputtering and in the ion step of plasma atomic layer etching", "surface": "a rearranged form of amorphous InGaZnO₄ with OH, then modified (added HCl: 1 in the cell, or 0.9 per nm²)", "kick": "It's given to the group InCl, led by its In, along the outward normal. All its atoms get the same velocity, whereas a real collision usually hits one. Of a recoil of the In alone, only 76% would be the motion of the group as a whole, so its threshold could be quite different.", "series": "Other records change the material, its ending, the modifier, its coverage, the kicked atoms or the angle.", "method": "Born–Oppenheimer molecular dynamics in plane-wave PAW DFT, with r²SCAN in VASP, a cutoff of 400 eV and no dipole correction. It has Γ alone, Gaussian smearing of 0.08 eV, whose free energy it follows, and the PAW files Cl, Ga_d, H, In_d, O and Zn.", "search": "The kicked atoms are given one common velocity, and the rest start still, at 0 K. Velocity Verlet moves them on VASP's forces, with no thermostat and a time step that keeps each move under about 0.1 Å. As bonds stretch, the electrons are solved again from spin-polarised starts, and a lower state is taken. A trial near the threshold then goes back to about where that state became the lower. The energy that it still gains is added to the outward motion of the kicked atoms and their ligands. A trial ends once the leading atom has turned back, or has come clear, with whatever it carries, by 2.5 Å more than the covalent radii's sum and at least 4 Å, or by 0.8 Å less once it's over the whole slab and pulled by under 0.2 eV/Å. One that does neither in 1.6 ps or 700 steps, or that nears the slab's next image, counts as not leaving. One that is clear counts as leaving if it has energy to spare. That is its kinetic energy along the normal, less the binding that remains and the numerical drift of the total energy, of which a hot molecule, or one with atoms that weren't kicked, is charged only its rise's share. The binding comes from the slab and the fragment calculated apart, each neutral and as it stands. Kicks are tried until one that takes it off and one that doesn't lie within 6%. That assumes that a stronger kick never does less, which can fail where the atom runs into others or can take them with it. Where that seemed likely, a weaker kick was tried too.", "limits": "This is one site and one direction, and counts only the first flight. What leaves is taken to be neutral, and the electrons stay in their lowest state that was found. Their total spin is free to change, which a real flight may be too quick for, and would then cost more. There are no vibrations, which would spread the threshold, and no spin–orbit coupling, which would lower it for a heavy open-shell atom. It isn't the ion energy at which sputtering begins, since an ion passes on only part of its energy, and that has to be turned outwards.", "check_against_measurements": "Three thresholds in r²SCAN were checked against electron-beam damage. A threshold's largest part is the energy to free an atom, which was checked by 24 elements' cohesive energies, without zero-point or spin–orbit terms. In r²SCAN those are a mean of 0.36 eV (6%) off, and the differences between elements 0.51 eV (25%), of which 94% have the right sign. The three thresholds meet the marks that were set beforehand, and those differences miss theirs, of 20%. Neither check has a surface of this sort, so it's unchecked.", "slab": "Ga₁₂In₁₂Zn₁₂ClH₁₅O₅₅, over 116 Å². The slab was cut from a glass that the learned potential PET-MAD-S 1.6 quenched from the melt, and that r²SCAN+rVV10 relaxed to zero stress. Its lower part is held, and carries three split water molecules. That potential placed the water, and annealed the slab, and r²SCAN+rVV10 then chose among several forms. This is one patch of 1.2 nm² of one glass, whose sites differ from each other and from other patches'. All that, and any count in its name, describes the surface as it was first made. A further search with nothing added, on learned potentials and then in DFT, found a rearranged form, which is the start here. Its energy against the first, in eV a cell, is -0.44 in r²SCAN+rVV10, -0.20 in RPBE and -0.43 in rev-vdW-DF2. Back bonds broken: 3 Ga–O, 2 In–O and 1 Zn–O. New ones: 2 In–O, 1 Ga–O and 1 Zn–O. A real surface needn't have this form. The modified layer is the lowest, in r²SCAN+rVV10 in our DFT code, of those that learned potentials proposed after 3,932 trial structures. A plasma leaves a layer that is less ordered, and often thicker. Its lattice is r²SCAN+rVV10's, from our DFT code. Its free atoms were relaxed in r²SCAN in VASP, to a largest force of 0.03 eV/Å.", "threshold_in_r²SCAN": {"eV": 9.61, "between_eV": [9.555, 10.08], "found": "where the spare energy vanishes, by interpolation", "the_In_leaves_just_above_it_as": "InCl(OH)₂"}, "the_kicked_atoms": {"about": "In r²SCAN, before the kick. Bonds are judged by distance, up to 1.25 times the covalent radii's sum, but none is counted between a compound's cations, and only one for an H on a non-metal. Bader's charges scatter by about 0.1 e between like atoms.", "kicked_mass_Da": 150.3, "depth_of_the_In_under_the_highest_atom_Å": 1.94, "bonds_to_the_rest_Å": {"In–O": [2.17, 2.18, 2.24, 2.25, 2.28]}, "bonds_within_the_group_Å": {"In–Cl": [2.41]}, "in_the_way": "Going straight, a kicked In would pass 1.98 Å from O 90. They're 2.24 Å apart at rest, and their covalent radii sum to 2.08. That atom is carried off too.", "Bader_charges_e": {"the_kicked_In": 1.89, "the_whole_group": 1.23, "mean_of_the_atoms_that_hold_it": {"O": -1.29}}, "the_slab's_gap_on_these_k_points_eV": 2.09}, "frozen_removal_energy": {"about": "The energy to take the kicked atoms far away with every atom frozen, theirs and the slab's, as single points on the r²SCAN structure. The slab and the free atoms are each neutral, and each the lowest that a few starting spins led to. The other methods start from r²SCAN's electronic states, and only rVV10 has long-range dispersion. Nothing relaxes, so it's more than a desorption energy.", "eV": {"r²SCAN": 8.14, "r²SCAN+rVV10": 8.53, "PBEsol": 7.74, "RPBE": 6.07, "HSE06": 8.26}, "the_methods": "agree that it costs energy", "spread_eV": 2.46, "spread_%_of_r²SCAN's": 30.3, "moments_in_r²SCAN_μB": {"free InCl": 0, "the slab that is left": 2.0}}, "trials_in_r²SCAN": [{"kick_eV": 9.555, "outcome": "InCl(OH)₂ comes clear, but would fall back", "after_fs": 724, "steps_calculated": 519, "highest_rise_of_the_group's_centre_Å": 6.15, "binding_that_remains_eV": 0.07, "spare_eV": -0.08, "drift_of_the_total_energy_%_of_the_kick": 12.5}, {"kick_eV": 10.08, "outcome": "InCl(OH)₂ leaves", "after_fs": 364, "steps_calculated": 243, "highest_rise_of_the_group's_centre_Å": 5.17, "binding_that_remains_eV": 0.0, "spare_eV": 0.59, "drift_of_the_total_energy_%_of_the_kick": 5.7}, {"kick_eV": 10.63, "outcome": "InCl(OH)₂ leaves", "after_fs": 307, "steps_calculated": 205, "highest_rise_of_the_group's_centre_Å": 5.19, "binding_that_remains_eV": 0.05, "spare_eV": 1.02, "drift_of_the_total_energy_%_of_the_kick": 4.8}, {"kick_eV": 11.69, "outcome": "InCl(OH)₂ leaves", "after_fs": 235, "steps_calculated": 157, "highest_rise_of_the_group's_centre_Å": 4.92, "kinetic_energy_along_the_normal_eV": 2.23, "binding_that_remains_eV": 0.09, "spare_eV": 1.99, "drift_of_the_total_energy_%_of_the_kick": 3.4}], "the_slowest_flight_that_left": {"about": "In r²SCAN, after the kick of 10.08 eV. The rise, the kinetic energy and the pull are along the normal, for the centre of mass of the kicked atoms with any ligands that hung on them, less any that have broken away. Their moment is that within the PAW spheres, which hold only part of it.", "columns": ["fs", "rise_Å", "kinetic_energy_eV", "the_cell's_potential_energy_eV", "pull_back_eV_per_Å", "moment_μB"], "rows": [[14.8, 0.52, 8.98, 0.97, 3.42, 0.0], [29.8, 1.01, 7.28, 2.2, 3.4, 0.0], [47.8, 1.52, 5.57, 3.57, 3.38, 0.0], [67.3, 2.0, 3.89, 4.64, 3.56, 0.0], [94.3, 2.53, 2.18, 6.17, 2.8, 0.0], [128.8, 3.0, 1.01, 6.94, 1.46, 0.0], [176.8, 3.5, 0.66, 6.83, 1.21, 0.0], [233.8, 4.01, 0.66, 6.99, 0.22, 0.0], [285.92, 4.5, 0.8, 6.66, 0.65, 0.0], [342.76, 5.0, 0.6, 7.55, 0.8, 0.0]], "hardest_pull_eV_per_Å": 3.61, "at_a_rise_of_Å": 0.67, "as_InCl(OH)₂_comes_clear": {"angle_from_the_normal_deg": 26, "kinetic_energy_of_its_sideways_motion_eV": 0.17, "kinetic_energy_of_its_rotation_and_vibration_eV": 0.48, "kinetic_energy_of_the_slab_eV": 1.45, "largest_move_of_an_atom_of_the_slab_Å": 1.43}}, "tests_of_the_method": {"The frozen removal energy in r²SCAN on a shifted 2×2 mesh": {"eV": 8.17, "difference_eV": 0.03, "difference_%": 0.4}}, "structure": {"about": "In Å, with atoms counted from 0.", "cell": [[10.829, 0.0, 0.0], [0.318, 10.751, 0.0], [0.0, 0.0, 25.8]], "symbols": ["O", "O", "Zn", "Zn", "O", "In", "In", "O", "O", "O", "Zn", "O", "O", "In", "Ga", "Ga", "O", "O", "O", "O", "O", "Zn", "O", "In", "In", "O", "O", "O", "O", "In", "O", "In", "Zn", "O", "Ga", "Zn", "In", "O", "Zn", "O", "O", "H", "H", "O", "H", "H", "O", "H", "H", "In", "O", "O", "O", "O", "Ga", "O", "O", "Zn", "O", "O", "Ga", "O", "O", "O", "O", "Ga", "Ga", "In", "Zn", "O", "Zn", "In", "In", "Ga", "O", "O", "O", "O", "Ga", "O", "O", "Zn", "O", "Zn", "O", "O", "O", "O", "O", "Ga", "O", "Ga", "Ga", "O", "O", "O", "O", "H", "H", "H", "H", "Cl", "H", "H", "H", "H", "H"], "positions": [[8.868, 9.608, 3.05], [4.489, 2.702, 5.114], [3.717, 7.121, 3.902], [6.086, 3.032, 4.03], [6.423, 4.947, 3.963], [3.377, 4.463, 5.578], [2.622, 1.39, 5.402], [1.716, 3.176, 5.243], [3.888, 10.652, 4.162], [0.259, 7.92, 5.051], [0.766, 6.134, 4.088], [2.601, 5.678, 4.016], [10.501, 5.272, 5.447], [7.698, 0.346, 4.124], [4.83, 9.322, 5.173], [9.493, 8.29, 4.071], [5.386, 7.717, 4.442], [3.435, 8.628, 6.243], [8.09, 4.944, 6.619], [6.345, 10.305, 5.376], [8.415, 7.617, 5.45], [1.709, 9.127, 5.236], [9.246, 10.39, 5.787], [6.727, 6.307, 5.645], [10.23, 7.105, 6.838], [7.258, 2.042, 5.269], [2.184, 5.177, 7.183], [3.678, 0.929, 7.12], [9.913, 2.411, 6.734], [0.573, 3.853, 6.89], [4.987, 5.459, 6.582], [7.68, 9.351, 6.783], [4.381, 7.154, 7.381], [0.994, 0.127, 5.881], [10.218, 0.599, 6.681], [8.079, 2.971, 6.749], [5.629, 1.426, 6.6], [6.286, 7.765, 7.385], [2.419, 8.978, 7.968], [6.467, 2.804, 7.964], [10.09, 6.826, 2.95], [9.985, 6.903, 2.0], [9.552, 5.044, 5.396], [6.706, 1.677, 2.732], [6.159, 1.301, 2.038], [6.772, 5.285, 3.134], [2.513, 8.651, 3.381], [1.832, 8.44, 2.737], [3.297, 10.146, 3.561], [2.346, 5.432, 9.238], [0.552, 8.505, 7.815], [3.362, 7.395, 8.976], [10.419, 5.431, 8.205], [7.144, 5.671, 9.205], [10.296, 9.282, 9.115], [8.776, 8.262, 8.452], [6.615, 0.109, 8.014], [5.753, 4.592, 8.211], [2.396, 10.41, 9.175], [1.434, 2.344, 8.178], [2.824, 1.245, 8.738], [9.822, 0.314, 8.546], [4.245, 4.521, 9.455], [3.434, 1.872, 10.387], [8.802, 3.04, 9.451], [8.779, 4.885, 8.796], [7.115, 7.508, 9.043], [7.345, 1.402, 9.425], [4.263, 7.993, 10.642], [4.766, 6.456, 11.908], [9.45, 0.711, 12.096], [1.91, 2.569, 11.936], [10.704, 2.134, 9.496], [4.638, 3.244, 10.687], [7.099, 5.18, 12.494], [8.266, 8.182, 12.1], [0.434, 1.13, 11.255], [10.215, 6.521, 12.856], [7.842, 3.8, 11.48], [7.988, 0.073, 10.931], [1.055, 3.922, 10.45], [10.24, 8.451, 12.478], [8.904, 2.595, 12.465], [1.791, 10.139, 11.0], [3.742, 3.842, 12.272], [6.404, 2.767, 10.872], [6.159, 8.479, 10.239], [9.189, 5.162, 10.857], [11.046, 8.918, 10.739], [8.438, 6.378, 12.268], [0.478, 3.937, 12.975], [7.112, 9.479, 11.493], [0.155, 5.265, 11.586], [10.299, 10.144, 13.422], [5.76, 10.114, 12.525], [2.905, -1.604, 11.794], [1.426, 6.463, 10.857], [1.091, 7.39, 10.72], [5.963, 10.901, 13.043], [3.576, -1.079, 12.275], [9.689, 3.062, 12.828], [2.439, 1.237, 13.878], [5.662, 6.039, 12.055], [11.125, 10.396, 13.86], [4.152, 3.58, 13.11], [4.129, 5.751, 12.121], [0.57, 4.292, 13.869]], "held_atoms": [0, 1, 2, 3, 4, 5, 6, 7, 8, 9, 10, 11, 12, 13, 14, 15, 16, 17, 18, 19, 20, 21, 22, 23, 24, 25, 26, 27, 28, 29, 30, 31, 32, 33, 34, 35, 36, 37, 38, 39, 40, 41, 42, 43, 44, 45, 46, 47, 48], "kicked_atoms": [71, 101], "direction_of_the_kick": [0, 0, 1], "moves_of_over_0.2_Å_by_the_end_of_the_trial_at_10.08_eV": {"In 49": [0.27, 0.01, -0.01], "Zn 57": [0.43, 0.25, -0.31], "O 59": [0.2, 0.24, 0.22], "O 62": [0.28, 0.11, 0.08], "O 63": [0.56, -0.24, -0.36], "O 64": [0.31, 0.0, -0.06], "Ga 65": [0.16, 0.05, 0.13], "In 67": [0.59, -0.16, -0.14], "O 69": [-0.26, -0.09, -0.09], "In 71": [-0.87, -0.29, 5.35], "In 72": [0.45, 0.42, 0.43], "Ga 73": [0.54, -0.31, -0.99], "O 74": [-0.05, 0.03, -0.22], "O 75": [-0.25, -0.05, 0.37], "O 79": [0.04, -0.22, 0.04], "O 80": [0.07, 0.43, 0.1], "Zn 81": [-0.26, 0.06, 0.06], "O 82": [0.14, 0.13, -0.28], "Zn 83": [-0.18, 0.06, -0.27], "O 84": [-1.61, -3.23, 5.28], "O 85": [0.28, -0.21, -0.23], "O 90": [0.35, -1.26, 2.3], "Ga 92": [0.12, 0.41, -0.22], "O 94": [-0.13, 0.17, 0.02], "O 95": [-0.09, 0.12, -0.28], "O 96": [0.22, 0.37, 0.06], "H 97": [0.15, 0.32, -0.01], "H 98": [-0.53, 0.19, -1.01], "H 99": [-0.29, -0.05, 0.01], "H 100": [-0.45, -0.02, 0.25], "Cl 101": [-1.25, 3.01, 4.6], "H 102": [-0.26, -0.11, -0.14], "H 103": [-1.38, -0.15, 0.36], "H 104": [-1.48, -2.89, 5.24], "H 105": [-0.29, 0.02, 0.05], "H 106": [0.16, -0.65, 1.37]}}, "run_times": ["r²SCAN relaxation in VASP (107 atoms): 1,637 s on 32 vCPUs (AMD EPYC).", "single point in VASP (r²SCAN), 8 runs (101 to 107 atoms): 109 to 1,257 s each on 32 vCPUs (AMD EPYC, Intel Xeon).", "single points of a free atom or molecule in VASP, in several spin states (r²SCAN), 5 runs (2 to 6 atoms): 62 to 144 s each on 16 vCPUs (AMD EPYC, Intel Xeon).", "a leg of a r²SCAN trajectory in VASP, 14 runs (107 atoms): 1,379 to 4,800 s each on 32 vCPUs (AMD EPYC, Intel Xeon).", "single points in VASP (r²SCAN, r²SCAN+rVV10, PBEsol, RPBE), 2 runs (105 to 107 atoms): 209 to 578 s each on 32 vCPUs (AMD EPYC, Intel Xeon).", "single points of a free atom or molecule in VASP, in several spin states (r²SCAN, r²SCAN+rVV10, PBEsol, RPBE) (2 atoms): 74 s on 16 vCPUs (Intel Xeon).", "r²SCAN single point in VASP, with Bader's charges by critic2 (107 atoms): 182 s on 32 vCPUs (AMD EPYC).", "single points in VASP (r²SCAN, HSE06), 2 runs (105 to 107 atoms): 616 to 2,162 s each on 32 vCPUs (AMD EPYC).", "single points of a free atom or molecule in VASP, in several spin states (r²SCAN, HSE06) (2 atoms): 86 s on 16 vCPUs (Intel Xeon)."]}